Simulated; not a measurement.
{"formula": "LaY7O12", "space_group": "C2/c", "property": "point defect", "of": {"defect": "interstitial La"}, "method": {"name": "HSE06 supercell at one k-point, with the atoms held where r²SCAN left them after a search in PBEsol, and corrected for its size", "program": "VASP 6.6.1, with our DFT code for the band gap and the permittivities, and pydefect 0.10.1 for the correction", "known_error": "This sort of defect wasn't checked systematically, but donors' levels deeper than 0.1 eV were 0.3 eV from measured ones on average, and anion vacancies' 0.5 eV."}, "notes": ["Charges from +3 to −3 were calculated, in a supercell of 80 atoms whose images lie 10.7 Å apart. There, at one mean-value k-point, away from Γ, VASP relaxed 22 defect structures with PBEsol, and then, with r²SCAN, the best at each charge that the defect held. A relaxation stops, often at its first step in the second functional, once it is predicted to gain under 4 meV more in the first or 8 meV in the second, and that gain is counted. One that runs out of steps may have up to 50 meV left. The size correction (after Kumagai and Oba) uses a static permittivity of 13.7 to 13.8 by axis.", "Each charge's spin was chosen in PBEsol, at a k-point that splits degenerate levels, so a higher one may be the true one. Only its likeliest places were calculated, so a lower one may have been missed. Only the nearest neighbours are listed, so longer bonds may be left out.", "The remaining notes are on the crystal's structure and ground state.", "The gap in r²SCAN is typically 20 to 30% too narrow, by our tests."], "caution": "Some of these results are doubtful; see the notes after them.", "values": {"host_band_gap_eV": 5.57, "stable_charges": [3, 2, 1, 0, -1, -2], "transition_levels": [{"charges": "+3/+2", "above_valence_band_eV": 4.43, "below_conduction_band_eV": 1.13}, {"charges": "+2/+1", "above_valence_band_eV": 4.48, "below_conduction_band_eV": 1.09}, {"charges": "+1/0", "above_valence_band_eV": 4.9, "below_conduction_band_eV": 0.67}, {"charges": "0/-1", "above_valence_band_eV": 4.99, "below_conduction_band_eV": 0.58}, {"charges": "-1/-2", "above_valence_band_eV": 5.19, "below_conduction_band_eV": 0.38}]}, "structure": {"cell": {"a": 15.083, "b": 10.706, "c": 10.697, "beta": 134.75}, "sites": [["La", "4a", 0, 0, 0], ["Y", "4b", 0, 0.5, 0], ["Y", "4e", 0, 0.2235, 0.25], ["Y", "4e", 0, 0.7151, 0.25], ["Y", "8f", 0.2194, 0.2513, 0.721], ["Y", "8f", 0.2463, 0.4982, 0.5269], ["O", "8f", 0.0967, 0.3718, 0.4577], ["O", "8f", 0.1067, 0.1333, 0.7555], ["O", "8f", 0.1278, 0.3584, 0.0296], ["O", "8f", 0.1333, 0.1453, 0.2381], ["O", "8f", 0.1407, 0.404, 0.7699], ["O", "8f", 0.1463, 0.107, 0.5146]], "relaxed_in": "r²SCAN", "starting_structure": "an ordered model of a disordered alloy, made by putting other elements into a structure from the Materials Project or the Crystallography Open Database and relaxing it with the learned potential PET-OMat"}, "ground_state": {"method": "r²SCAN", "program": "our DFT code", "energy_above_hull_meV_per_atom": 13, "magnetic_order": "none"}, "notes_on_the_results": {"notes": ["VASP then ran HSE06 on seven of the defect's structures and on the perfect cell, with the atoms held. Those are the states that were stable in r²SCAN or might become so, and the hybrid hasn't tested any other charge. The valence-band top is the perfect cell's highest level, moved by r²SCAN's step from its k-point to the true top, and the gap of 5.6 eV is HSE06's by our DFT code.", "As the Fermi level rises through the gap, the defect's charge goes from +3 to +2, then +1, then 0, then −1, then −2. (+3/+2) lies 4.43 eV above the valence-band top and 1.13 eV below the conduction-band bottom. (+2/+1) lies 4.48 eV above the valence-band top and 1.09 eV below the conduction-band bottom. (+1/0) lies 4.90 eV above the valence-band top and 0.67 eV below the conduction-band bottom. (0/−1) lies 4.99 eV above the valence-band top and 0.58 eV below the conduction-band bottom. (−1/−2) lies 5.19 eV above the valence-band top and 0.38 eV below the conduction-band bottom.", "Counting from the valence-band top, the study from r²SCAN's energies, in the same gap, has (+3/+2) at 4.39 eV; (+2/+1) at 4.44 eV; (+1/0) at 4.88 eV; (0/−1) at 4.92 eV; (−1/−2) at 5.13 eV.", "At a charge of +3, it has 5 O at 2.25 to 2.70 Å, and one La atom has moved 1.5 Å away from it. At a charge of +2, with one unpaired electron and 67% of the atoms' spin on two La, it has 6 O at 2.34 to 2.57 Å, and one La atom has moved 0.9 Å away from it. At a charge of +1, with two unpaired electrons and 55% of the atoms' spin on two La and one Y, it has 6 O at 2.30 to 2.56 Å, and one La atom has moved 0.8 Å away from it. At a charge of 0, with one unpaired electron and 55% of the atoms' spin on two Y, it has 6 O at 2.33 to 2.54 Å, and one La atom has moved 0.8 Å away from it. At a charge of −1, with two unpaired electrons and 56% of the atoms' spin on four Y, it has 6 O at 2.35 to 2.49 Å, and one La atom has moved 0.7 Å away from it.", "Where La has a partly filled d or f shell, its levels are less sure, since its structures and spins are r²SCAN's, and a hybrid too can misplace such a shell. Much of the conduction-band bottom lies on La, whose 4f levels r²SCAN misplaces, so the defect's levels are less sure than usual.", "The charges +2, 0 and −1 are stable by 0.10 eV at most, which is within this method's error, so they may not all be stable. HSE06 often makes so wide a gap too narrow, by a few tenths of an eV or, in the widest, by over 2 eV, so levels may lie further from one edge or both than is given, and one just inside the true gap may be missed."]}, "run_times": {"this_property": ["Our DFT code, r²SCAN single point (40 atoms, 24 k-points): 9 s on 16 vCPUs (AMD EPYC).", "Our DFT code, HSE06 single point with band energies (40 atoms, 2×2×2 k-mesh, bands at 3 k-points): 4.6 min on 16 vCPUs (AMD EPYC).", "Our DFT code, r²SCAN single point with band energies (40 atoms, 32 k-points, bands at 4 k-points): 17 s on 16 vCPUs (AMD EPYC).", "Our DFT code, r²SCAN DFPT Γ-point phonons, permittivity and Born charges with their ground state (40 atoms, 24 k-points, further k-points of its own for the field's response): 3.0 min on 16 vCPUs (AMD EPYC).", "pydefect, finite-size charge corrections, 32 runs: 2 to 4 s each on 4 vCPUs, summing to 76 s.", "Its runs, timed or not, include those on the perfect crystal, and the semilocal search for the defect's structures."]}}